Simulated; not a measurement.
{"formula": "Pb4Pt2Sb2O13", "space_group": "Imm2", "property": "band gap", "method": {"name": "HSE06, without phonons or spin–orbit coupling, but for the values that name the coupling", "program": "dft", "known_error": "We have no test on such crystals, and in our tests on nine compounds of Pd, Pt or Ir without moments, none an oxide, fluoride or chloride, HSE06 missed the measured gap by 0.3 eV on average, either way."}, "notes": ["The change that spin–orbit coupling makes to the gap is from HSE06 made self-consistent with it."], "values": {"band_gap_eV": 1.34, "gap_type": "direct", "valence_top_at": "Γ", "conduction_bottom_at": "Γ", "least_direct_gap_eV": 1.34, "band_gap_with_spin_orbit_eV": 1.2, "least_direct_gap_with_spin_orbit_eV": 1.2}, "structure": {"cell": {"a": 7.415, "b": 7.461, "c": 10.4}, "sites": [["Pb", "4c", 0.2531, 0, 0], ["Pb", "4d", 0, 0.254, 0.257], ["Pt", "4c", 0.2517, 0, 0.5009], ["Sb", "4d", 0, 0.2505, 0.7508], ["O", "2a", 0, 0, 0.1266], ["O", "2a", 0, 0, 0.4198], ["O", "2a", 0, 0, 0.8216], ["O", "2b", 0, 0.5, 0.0798], ["O", "2b", 0, 0.5, 0.6822], ["O", "8e", 0.1947, 0.3013, 0.8765], ["O", "8e", 0.1988, 0.2021, 0.6265]], "relaxed_in": "r²SCAN", "starting_structure": "a guess, made by putting other elements into another crystal's structure, and relaxing or resizing it with learned potentials"}, "ground_state": {"method": "r²SCAN", "program": "dft", "energy_above_hull_meV_per_atom": 0, "band_gap_eV": 0.51, "band_gap_with_spin_orbit_eV": 0.39, "magnetic_order": "none"}, "notes_on_the_results": {"notes": ["The coupling changes the ground state's gap by at most a third, and on average narrows its direct gaps by under a third of the least one, so the bands are taken not to be inverted by it."]}, "run_times": {"this_property": ["HSE06 single point with band energies, 3 runs (21 atoms): from 41 s (3×3×3 k-mesh, bands at 3 k-points) to 76 s (4×4×4 k-mesh, bands at 1 k-point) on 16 vCPUs (Intel Xeon), summing to 3.2 min.", "HSE06+SOC single point (21 atoms, 48 k-points): 3.2 min on 32 vCPUs (Intel Xeon).", "Together these used 2.6 vCPU-hours."]}}